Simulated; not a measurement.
{"material": "Mg(0001) on Sn-ended Zr₂SnC(0001) (211 MAX structure)", "family": "metal films on conducting carbides and nitrides", "design": {"metal": "Mg(0001)", "substrate": "Zr2SnC(0001):Sn"}, "interface": "Mg(0001) on Sn-ended Zr₂SnC(0001) (211 MAX structure)", "metal_structure": "hcp", "model": "A clean film on a clean face, at 0 K. It is strained to a common cell with at least six of its atoms to a layer, and never to a smaller one or a multiple of that, even where the two lattices match, so it usually meets the face at many different sites. The work of adhesion is the work to part them, or twice the metal's surface energy if that is less. The contact angle follows from it by the Young–Dupré equation.", "method": "r²SCAN+rVV10 with PAW at 450 eV, in the DFT code. The learned potential PET-MAD searched for the face's reconstruction and the film's placing, and DFT relaxed the lowest that it found, with the ceramic's lower half held and the film's outer layers rigid. There is no dipole correction. Each material's crystal and surface energy, and an insulator's band edges, were calculated once beforehand, and aren't among this design's timed runs.", "check_against_measurements": {"summary": "The work of adhesion was compared with published wetting, mostly read at second hand (Samsonov 1980, Xiao 1996, Nicholas 1998, Frage 2002, and others). Nearly all is of liquid drops, whose works were divided by 0.78, the median ratio of the liquids' measured tensions to the calculated surface energies. Only six pairs on these crystals were scored, too few for a verdict. Changes between Ag, Cu, Co and Ni on TiN were 0.89 J/m² off, against 1.68 for predicting none. The one change of substrate was 2.7 J/m² off, against a single doubtful angle for Co on ZrN, so the least change is supported only for a change of metal. On TiN and TiC, Ag, Cu, Co and Sn came out 0.5 to 1.2 J/m² too high. Pairs that reacted in the laboratory or were disputed were left out, though some are allowed here, such as Co on TiC. The angle was not scored, and the height is unchecked. Those six are all on the rock salt structure. Two that were found later, Cu on Mo₂C and Ag on Ti₂SnC, were missed by 0.1 and 0.2 J/m². The second was calculated to wet fully, so its value is just twice silver's surface energy. The other structures are unchecked, as are films of Sb, Bi and compounds.", "properties": {"work of adhesion": {"bar": "missed, with an error in a change of 1.30 J/m² where at most 0.45 was allowed, on 4 independent changes where 8 were needed", "least_change_taken_as_resolved": "1.5 J/m²"}}}, "warnings": ["This face's ending names its highest atoms, or an ionic crystal's highest cation, which needn't make up its whole outer plane."], "work_of_adhesion_J_per_m2": 1.33, "work_to_part_J_per_m2": 1.71, "work_to_part_before_sides_relax_J_per_m2": 1.79, "work_to_part_by_PET_MAD_J_per_m2": 1.59, "given_back_as_sides_relax_J_per_m2": {"film": 0.03, "ceramic": 0.06}, "contact_angle_degrees": 0, "metal_surface_energy_J_per_m2": 0.66, "ceramic_surface_energy_mean_of_both_faces_J_per_m2": 2.14, "first_layer_above_highest_ceramic_atom_angstrom": 2.58, "first_layer_to_nearest_ceramic_atom": {"Mg–Sn": {"least_angstrom": 2.82, "mean_angstrom": 2.93, "film_atoms": 9, "film_atoms_near_the_least": 9, "near_means_within_angstrom": 0.35}, "Mg–Zr": {"least_angstrom": 4.88, "mean_angstrom": 5.18, "film_atoms": 9, "film_atoms_near_the_least": 7, "near_means_within_angstrom": 0.35}, "Mg–C": {"least_angstrom": 6.22, "mean_angstrom": 6.41, "film_atoms": 9, "film_atoms_near_the_least": 8, "near_means_within_angstrom": 0.35}}, "in_the_top_angstrom_of_a_cell_of_the_bare_face": "1 Sn", "area_angstrom2": 78.5, "film_principal_strains": [0.0667, -0.0689], "angle_as_laid_between_film_shortest_in_plane_bond_and_face_shortest_repeat_degrees": 17.0, "k_mesh": [3, 3, 1], "crystals": ["Zr₂SnC is indexed in P63/mmc, with a = 3.366 Å, c = 14.620 Å, as DFT relaxed it. It started from the Materials Project's entry mp-4613, which PET-MAD relaxed first."], "structure_relaxed_by_PET_MAD": {"cell_angstrom": [[1.683, 8.744, 0.0], [-8.414, 2.915, 0.0], [0.0, 0.0, 33.488]], "elements": ["Sn", "Sn", "Sn", "Sn", "Sn", "Sn", "Sn", "Sn", "Zr", "Zr", "Zr", "Zr", "Zr", "Zr", "Zr", "Zr", "C", "C", "C", "C", "C", "C", "C", "C", "Zr", "Zr", "Zr", "Zr", "Zr", "Zr", "Zr", "Zr", "Sn", "Sn", "Sn", "Sn", "Sn", "Sn", "Sn", "Sn", "Zr", "Zr", "Zr", "Zr", "Zr", "Zr", "Zr", "Zr", "C", "C", "C", "C", "C", "C", "C", "C", "Zr", "Zr", "Zr", "Zr", "Zr", "Zr", "Zr", "Zr", "Mg", "Mg", "Mg", "Mg", "Mg", "Mg", "Mg", "Mg", "Mg", "Mg", "Mg", "Mg", "Mg", "Mg", "Mg", "Mg", "Mg", "Mg", "Mg", "Mg", "Mg", "Mg", "Mg", "Mg", "Mg", "Mg", "Mg", "Mg", "Mg", "Mg", "Mg", "Mg", "Mg", "Mg", "Mg", "Mg"], "positions_angstrom": [[0.006, 3.9, 17.727], [-5.098, 6.932, 17.784], [-1.611, 0.953, 17.718], [-6.692, 3.909, 17.794], [-3.372, 3.817, 17.756], [-6.835, 9.774, 17.774], [-3.295, 9.703, 17.763], [-1.773, 6.723, 17.743], [-6.743, 7.782, 15.313], [-3.374, 7.775, 15.32], [0.003, 1.943, 15.309], [-5.054, 4.866, 15.327], [-1.693, 4.853, 15.304], [-5.054, 10.684, 15.328], [-3.36, 1.939, 15.311], [-0.016, 7.769, 15.31], [-5.055, 8.749, 14.074], [-1.691, 8.743, 14.066], [-6.733, 5.833, 14.073], [-3.377, 5.829, 14.072], [-0.01, 5.829, 14.065], [-5.055, 2.917, 14.084], [-1.685, 2.912, 14.064], [1.68, 8.74, 14.076], [-0.004, 3.888, 12.817], [-5.055, 6.805, 12.823], [-1.687, 0.971, 12.818], [-6.733, 3.887, 12.826], [-3.376, 3.887, 12.821], [-6.736, 9.719, 12.821], [-3.373, 9.72, 12.824], [-1.694, 6.803, 12.818], [-6.731, 7.772, 10.399], [-3.366, 7.772, 10.399], [0.0, 1.943, 10.399], [-5.048, 4.858, 10.399], [-1.683, 4.858, 10.399], [-5.048, 10.687, 10.399], [-3.366, 1.943, 10.399], [0.0, 7.772, 10.399], [-0.002, 3.89, 7.977], [-5.05, 6.805, 7.977], [-1.684, 0.976, 7.977], [-6.732, 3.89, 7.977], [-3.367, 3.89, 7.977], [-6.732, 9.72, 7.977], [-3.367, 9.72, 7.977], [-1.684, 6.805, 7.977], [-5.05, 8.748, 6.723], [-1.684, 8.748, 6.723], [-6.732, 5.834, 6.723], [-3.367, 5.834, 6.723], [-0.002, 5.834, 6.723], [-5.05, 2.919, 6.723], [-1.684, 2.919, 6.723], [-0.002, 0.004, 6.723], [-6.733, 7.777, 5.5], [-3.367, 7.777, 5.5], [-0.002, 1.947, 5.5], [-5.05, 4.862, 5.5], [-1.684, 4.862, 5.5], [-5.05, 10.691, 5.5], [-3.367, 1.947, 5.5], [-0.002, 7.777, 5.5], [-6.66, 12.013, 20.22], [-6.137, 8.676, 20.333], [-4.098, 14.278, 20.26], [-9.43, 13.105, 20.295], [-8.906, 9.756, 20.31], [-6.905, 15.245, 20.506], [-12.227, 14.036, 20.255], [-11.711, 10.767, 20.166], [-9.652, 16.324, 20.393], [-7.672, 13.591, 22.881], [-7.222, 10.386, 22.838], [-5.177, 15.884, 22.889], [-10.468, 14.603, 22.838], [-10.037, 11.358, 22.808], [-7.978, 16.88, 22.888], [-4.856, 12.666, 22.812], [-12.839, 12.329, 22.802], [-10.786, 17.868, 22.81], [-6.551, 12.042, 25.425], [-6.177, 8.804, 25.425], [-4.121, 14.309, 25.425], [-9.356, 13.014, 25.425], [-8.982, 9.775, 25.425], [-6.925, 15.28, 25.425], [-12.16, 13.985, 25.425], [-11.787, 10.747, 25.425], [-9.73, 16.252, 25.425], [-7.611, 13.445, 27.988], [-7.237, 10.207, 27.988], [-5.18, 15.712, 27.988], [-10.415, 14.417, 27.988], [-10.042, 11.178, 27.988], [-7.985, 16.684, 27.988], [-4.806, 12.474, 27.988], [-12.846, 12.15, 27.988], [-10.789, 17.655, 27.988]]}, "structure_relaxed_by_DFT": {"cell_angstrom": [[1.683, 8.744, 0.0], [-8.414, 2.915, 0.0], [0.0, 0.0, 33.488]], "elements": ["Sn", "Sn", "Sn", "Sn", "Sn", "Sn", "Sn", "Sn", "Zr", "Zr", "Zr", "Zr", "Zr", "Zr", "Zr", "Zr", "C", "C", "C", "C", "C", "C", "C", "C", "Zr", "Zr", "Zr", "Zr", "Zr", "Zr", "Zr", "Zr", "Sn", "Sn", "Sn", "Sn", "Sn", "Sn", "Sn", "Sn", "Zr", "Zr", "Zr", "Zr", "Zr", "Zr", "Zr", "Zr", "C", "C", "C", "C", "C", "C", "C", "C", "Zr", "Zr", "Zr", "Zr", "Zr", "Zr", "Zr", "Zr", "Mg", "Mg", "Mg", "Mg", "Mg", "Mg", "Mg", "Mg", "Mg", "Mg", "Mg", "Mg", "Mg", "Mg", "Mg", "Mg", "Mg", "Mg", "Mg", "Mg", "Mg", "Mg", "Mg", "Mg", "Mg", "Mg", "Mg", "Mg", "Mg", "Mg", "Mg", "Mg", "Mg", "Mg", "Mg", "Mg"], "positions_angstrom": [[0.027, 3.895, 17.722], [-5.081, 6.897, 17.75], [-1.593, 0.97, 17.72], [-6.691, 3.866, 17.763], [-3.352, 3.858, 17.738], [-6.813, 9.753, 17.742], [-3.314, 9.737, 17.746], [-1.727, 6.753, 17.725], [-6.734, 7.784, 15.291], [-3.365, 7.78, 15.31], [0.009, 1.95, 15.292], [-5.05, 4.867, 15.307], [-1.681, 4.862, 15.291], [-5.046, 10.688, 15.299], [-3.351, 1.947, 15.3], [-0.004, 7.776, 15.294], [-5.044, 8.752, 14.056], [-1.683, 8.75, 14.055], [-6.725, 5.838, 14.055], [-3.366, 5.836, 14.061], [-0.001, 5.836, 14.048], [-5.043, 2.922, 14.068], [-1.676, 2.918, 14.052], [1.686, 8.746, 14.057], [0.005, 3.891, 12.79], [-5.042, 6.808, 12.798], [-1.678, 0.977, 12.793], [-6.723, 3.892, 12.796], [-3.363, 3.893, 12.797], [-6.727, 9.723, 12.792], [-3.36, 9.723, 12.798], [-1.683, 6.809, 12.795], [-6.731, 7.772, 10.399], [-3.366, 7.772, 10.399], [0.0, 1.943, 10.399], [-5.048, 4.858, 10.399], [-1.683, 4.858, 10.399], [-5.048, 10.687, 10.399], [-3.366, 1.943, 10.399], [0.0, 7.772, 10.399], [-0.002, 3.89, 7.977], [-5.05, 6.805, 7.977], [-1.684, 0.976, 7.977], [-6.732, 3.89, 7.977], [-3.367, 3.89, 7.977], [-6.732, 9.72, 7.977], [-3.367, 9.72, 7.977], [-1.684, 6.805, 7.977], [-5.05, 8.748, 6.723], [-1.684, 8.748, 6.723], [-6.732, 5.834, 6.723], [-3.367, 5.834, 6.723], [-0.002, 5.834, 6.723], [-5.05, 2.919, 6.723], [-1.684, 2.919, 6.723], [-0.002, 0.004, 6.723], [-6.733, 7.777, 5.5], [-3.367, 7.777, 5.5], [-0.002, 1.947, 5.5], [-5.05, 4.862, 5.5], [-1.684, 4.862, 5.5], [-5.05, 10.691, 5.5], [-3.367, 1.947, 5.5], [-0.002, 7.777, 5.5], [-6.628, 12.019, 20.262], [-6.128, 8.723, 20.358], [-4.12, 14.302, 20.27], [-9.408, 13.068, 20.351], [-8.926, 9.722, 20.355], [-6.915, 15.266, 20.517], [-12.2, 14.019, 20.316], [-11.725, 10.754, 20.186], [-9.7, 16.274, 20.448], [-7.643, 13.601, 22.878], [-7.232, 10.399, 22.847], [-5.17, 15.903, 22.875], [-10.462, 14.564, 22.866], [-10.051, 11.351, 22.816], [-7.992, 16.86, 22.895], [-4.832, 12.672, 22.823], [-12.852, 12.325, 22.817], [-10.796, 17.858, 22.808], [-6.553, 12.04, 25.416], [-6.179, 8.802, 25.416], [-4.122, 14.307, 25.416], [-9.358, 13.012, 25.416], [-8.984, 9.773, 25.416], [-6.927, 15.279, 25.416], [-12.162, 13.983, 25.416], [-11.788, 10.745, 25.416], [-9.732, 16.25, 25.416], [-7.613, 13.444, 27.979], [-7.239, 10.205, 27.979], [-5.182, 15.71, 27.979], [-10.417, 14.415, 27.979], [-10.043, 11.176, 27.979], [-7.987, 16.682, 27.979], [-4.808, 12.472, 27.979], [-12.848, 12.148, 27.979], [-10.791, 17.654, 27.979]]}, "work_of_adhesion_is_capped": "The calculated work to part is larger than the metal's own work of cohesion, so the work of adhesion is the latter. The work to part is the interface's, and a margin of under about 0.1 J/m² doesn't settle which would break first.", "run_times": ["search of a film's placings with PET-MAD (100 atoms): 28 s on 16 vCPUs (Intel Xeon).", "r²SCAN+rVV10 relaxation of a slab, 5 runs (36 to 100 atoms): 27 to 236 s each on 16 vCPUs (AMD EPYC)."]}